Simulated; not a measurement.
{"formula": "Mn2OF3", "space_group": "Cmcm", "property": "orbital make-up of the electronic states", "method": {"name": "r²SCAN+U (U = 1.7 eV on Mn), with Löwdin's projections of the states", "program": "our DFT code", "known_error": "In our tests on eleven compounds of Cr to Ni, VASP's U, which acts on other orbitals than our DFT code's, gave the d states 1 to 9 points more of the valence edge, in one made the lowest empty state another band's, and moved the d states' centre up by up to 0.4 eV and the anion's p down by up to 0.6 in the five where those were compared, while another choice of orbitals often changes a share by 10 to 60% of itself."}, "notes": ["Our DFT code projects the states on free atoms' orbitals, made orthogonal by Löwdin's method, and our own script averages over energy, so counts and shares are approximate.", "A shell's centre is the mean energy of the middle 80% of its filled states, over all its element's atoms, and its marks are the means around their 10% and 90% points. Its count includes its share of the bonds, so a formally empty shell has one too.", "What a shell has below the lowest energy that is counted, as in the 2s bands of N, O and F, is left out, so its count can be short.", "Energies are from the valence-band top, and states are counted down to −12 eV. A shell may have gaps between its marks, so its centre is a mean and needn't be a level. Weight in a distant band can pull a mark far out, and the centre too.", "The U lowers the filled states of the shell that it acts on and raises the empty ones, so these figures depend on its size.", "The shares of the highest filled and the lowest empty state are means over any states that are degenerate with them. Those within 0.3 eV can differ, since a flatter band nearby can outweigh that state.", "The rest of the states lies in shells that aren't named, such as most elements' outer s, or in no orbital, as between the atoms. Most metals' empty p shells aren't projected on, so their neighbours' counts and shares take in part of that weight.", "The remaining notes are on the crystal's structure and ground state.", "In our tests on five chlorides and bromides, the gap in r²SCAN with a U was up to 1.5 eV too narrow. We have tested no fluoride, whose gap may be several eV too narrow.", "r²SCAN+U can choose the wrong magnetic order, or give one to a crystal that really has none."], "caution": "The crystal's structure or ground state is in some doubt; see the notes after the results.", "values": {"filled_shells": {"Mn 3d": {"electrons_per_atom": 5.0, "centre_eV": -3.32, "lower_mark_eV": -6.3, "upper_mark_eV": -1.0}, "O 2p": {"electrons_per_atom": 5.1, "centre_eV": -3.37, "lower_mark_eV": -5.9, "upper_mark_eV": -1.0}, "F 2p": {"electrons_per_atom": 5.7, "centre_eV": -5.35, "lower_mark_eV": -6.9, "upper_mark_eV": -3.3}}, "shares_within_0.3_eV_of_the_valence_band_top_percent": {"Mn 3d": 57, "O 2p": 22, "F 2p": 16, "the rest": 5}, "shares_within_0.3_eV_of_the_conduction_band_bottom_percent": {"Mn 3d": 55, "O 2p": 26, "F 2p": 9, "the rest": 10}, "shares_of_the_highest_filled_state_percent": {"Mn 3d": 56, "F 2p": 23, "O 2p": 17, "the rest": 5}, "shares_of_the_lowest_empty_state_percent": {"Mn 3d": 57, "O 2p": 23, "F 2p": 7, "the rest": 13}, "other_spins_edge_below_the_valence_band_top_eV": 1.97, "other_spins_edge_above_the_conduction_band_bottom_eV": 2.59, "top_and_bottom_have_opposite_spins": false}, "structure": {"cell": {"a": 6.884, "b": 6.665, "c": 6.243}, "sites": [["Mn", "4a", 0, 0, 0], ["Mn", "4c", 0, 0.4626, 0.25], ["O", "4c", 0, 0.164, 0.25], ["F", "4c", 0, 0.7792, 0.25], ["F", "8e", 0.2937, 0, 0]], "relaxed_in": "r²SCAN+U (U = 1.7 eV on Mn)", "starting_structure": "a calculated one from the Alexandria database"}, "ground_state": {"method": "r²SCAN+U", "program": "our DFT code", "energy_above_hull_meV_per_atom": 33, "magnetic_order": "ferromagnetic"}, "notes_on_the_results": {"notes": ["The remaining notes are on the crystal's structure and ground state.", "The electrons with a U may settle in several states, and this is the lowest that a search found in this cell."]}, "run_times": {"this_property": ["Our DFT code, r²SCAN+U single point with density of states (12 atoms, 180 k-points, 1,296-point k-mesh for the density of states, spin-polarised): 40 s on 16 vCPUs (Intel Xeon)."]}}